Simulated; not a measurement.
{"formula": "Sb2S3", "space_group": "Pnma", "property": "point defect", "of": {"defect": "Sn on Sb's site", "site": ["Sb", "4c", 0.3526, 0.25, 0.965]}, "method": {"name": "HSE06 supercell at one k-point, with the atoms relaxed from where r²SCAN+rVV10 left them after a search in PBEsol, and corrected for its size, with r²SCAN+rVV10's changes of energy in a larger supercell of 120 atoms", "program": "VASP 6.6.1, with our DFT code for the band gap and the permittivities, and pydefect 0.10.1 for the correction", "known_error": "Twenty donors' levels were 0.13 eV from measured ones on average, but the eight deeper than 0.1 eV were 0.3 off and the worst 1.2; those tests had no larger supercell and no relaxation in the hybrid."}, "notes": ["Only the nearest neighbours are listed, so longer bonds may be left out. An element's sites are numbered in the order in which the structure lists them.", "The remaining notes are on the crystal's structure and ground state.", "The gap in r²SCAN+rVV10 is typically 20 to 30% too narrow, by our tests."], "caution": "Some of these results are doubtful; see the notes after them.", "structure": {"cell": {"a": 11.479, "b": 3.842, "c": 11.215}, "sites": [["Sb", "4c", 0.0289, 0.25, 0.1732], ["Sb", "4c", 0.3526, 0.25, 0.965], ["S", "4c", 0.0496, 0.25, 0.6223], ["S", "4c", 0.2045, 0.25, 0.3091], ["S", "4c", 0.376, 0.25, 0.5608]], "relaxed_in": "r²SCAN+rVV10", "starting_structure": "a calculated one from the Materials Project"}, "values": {"host_band_gap_eV": 1.83, "stable_charges": [1, -1], "transition_levels": [{"charges": "+1/-1", "above_valence_band_eV": 0.69, "below_conduction_band_eV": 1.15}]}, "ground_state": {"method": "r²SCAN+rVV10", "program": "our DFT code", "energy_above_hull_meV_per_atom": 0, "magnetic_order": "none"}, "notes_on_the_results": {"notes": ["Charges from +1 to −1 were calculated, in a supercell of 60 atoms whose images lie 11.2 Å apart. There, at one mean-value k-point, away from Γ, VASP relaxed 21 defect structures with PBEsol, and then, with r²SCAN+rVV10, the best at each charge that the defect held. A relaxation stops, often at its first step in the second functional, once it is predicted to gain under 4 meV more in the first or 8 meV in the second, and that gain is counted. One that runs out of steps may have up to 50 meV left. The size correction (after Kumagai and Oba) uses a static permittivity of 11 to 123 by axis. Each of two sites of Sb had its own search through the charges. The numbers here are for the site Sb2, on which the defect costs least in r²SCAN+rVV10, to within 0.05 eV, at a charge of +1.", "VASP then relaxed the perfect cell and four of the defect's structures in HSE06, on the same lattice but without dispersion forces. The perfect cell's atoms moved by up to 0.04 Å, which gained 0.25 eV, and the defect's structures were given the same moves beforehand. The valence-band top is the perfect cell's highest level, moved by r²SCAN's step from its k-point to the true top. The gap of 1.83 eV is HSE06's by our DFT code on r²SCAN's structure, plus the 0.01 eV by which relaxing widened it at the cell's k-point. These values leave out spin–orbit coupling, which narrows the ground state's gap by 0.05 eV.", "With r²SCAN+rVV10, VASP also relaxed the states that are stable or nearly so in a larger supercell, of 120 atoms whose images lie 16.0 Å apart, and corrected them likewise. That changed their energies by −0.01 eV at +1, 0.00 eV at 0 and 0.00 eV at −1. HSE06 wasn't run in that cell, and its energies at those charges are given the same changes.", "As the Fermi level rises through the gap, the defect's charge goes from +1 to −1. (+1/−1) lies 0.69 eV above the valence-band top and 1.15 eV below the conduction-band bottom. It takes more than one electron at once (negative U), and there the charge 0 lies 0.15 eV higher.", "Counting from the valence-band top, the study from r²SCAN+rVV10's energies, in HSE06's gap of 1.82 eV on r²SCAN's structure, has (+1/−1) at 0.65 eV.", "At a charge of −1, it has 5 S at 2.61 to 2.89 Å, where Sb had 5 S at 2.42 to 2.82 Å. At a charge of +1, it has 5 S at 2.39 to 2.59 Å, where Sb had 5 S at 2.42 to 2.82 Å, and lies 0.6 Å off the site.", "The defect's own relaxation in HSE06 gained 0.02 eV at +1, 0.01 eV at 0 and 0.02 eV at −1.", "The following capture's numbers are only for information, and aren't settled, since one of its two states isn't counted as stable. At a charge of 0 the defect can capture an electron from the conduction-band bottom, which frees 1.29 eV. The atoms then move, by 4.8 amu^½ Å in mass-weighted distance, and give 0.62 eV to phonons, so the emission peaks at 0.68 eV. Of that relaxation, 0.14 eV is the correction for the cell's size, mostly for the ions' polarisation beyond it. The motion and its forces are only those within the cell. By the forces that set off that motion, the phonons' mean energy is 25 meV, and so the Huang–Rhys factor is 24. That makes the band 0.29 eV wide at half its height in the cold, and 0.44 eV at 300 K. The two states' parabolas cross 0.19 eV up, which is the classical barrier to capture without light. Any error in HSE06's gap passes into these energies. This capture is at the level (0/−1), 0.54 eV above the valence-band top and 1.29 eV below the conduction-band bottom. That isn't among the levels above, since the state at a charge of 0 misses being stable by 0.15 eV where it comes nearest. In that state, with one unpaired electron and 40% of the atoms' spin on one Sn, it has 5 S at 2.48 to 2.75 Å, where Sb had 5 S at 2.42 to 2.82 Å.", "The levels on the other site are only for information, and are from r²SCAN+rVV10's energies in the first supercell, counted from HSE06's valence-band top. On Sb1 it costs 0.04 eV less in mid-gap, and has (+1/−1) at 0.57 eV.", "The remaining notes are on the crystal's structure and ground state.", "The crystal's relaxation began in space group Pmn2_1 with 20 atoms in the primitive cell, and ended within 0.03 Å of the higher symmetry of space group Pnma.", "Only estimates put some other structures of this formula higher, so one may still be lower. They rest partly on a stored DFT result in ABINIT's r²SCAN, shifted by a fit to the scale of our DFT code's r²SCAN+rVV10, and partly on a structure that a learned potential relaxed, and DFT didn't."]}, "run_times": {"this_property": ["Our DFT code, r²SCAN single point, 2 runs (20 atoms): 13 s (20 k-points) and 20 s (90 k-points) on 4 vCPUs (AMD EPYC).", "Our DFT code, r²SCAN single point with band energies (20 atoms, 20 k-points, bands at 59 k-points): 11 s on 16 vCPUs (AMD EPYC).", "Our DFT code, r²SCAN single point with band energies, 5 runs (20 atoms): from 13 s (20 k-points, bands at 4 k-points) to 18 s (48 k-points, bands at 4 k-points) on 4 vCPUs (AMD EPYC), summing to 80 s.", "Our DFT code, HSE06 single point with band energies (20 atoms, 32 k-points, bands at 2 k-points): 1.9 min on 32 vCPUs (AMD EPYC).", "Our DFT code, r²SCAN DFPT Γ-point phonons, permittivity and Born charges with their ground state (20 atoms, 32 k-points, 32-point k-mesh for the density and further k-points of its own for the field's response): 2.4 min on 16 vCPUs (AMD EPYC).", "Our DFT code, r²SCAN DFPT Γ-point phonons with their ground state (20 atoms, 126 k-points): 2.1 min on 16 vCPUs (AMD EPYC).", "pydefect, finite-size charge corrections, 37 runs: 2 to 5 s each on 4 vCPUs, summing to 97 s.", "Its runs, timed or not, include those on the perfect crystal, and the semilocal search for the defect's structures."]}}